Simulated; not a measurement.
{"formula": "ZrTi2Rh2In3", "space_group": "Amm2", "property": "optical response and colour of a metal", "method": {"name": "r²SCAN", "program": "dft", "known_error": "In our tests on 21 metals, its reflectance near 633 nm missed the measured one by 4 percentage points in the median, but by 19 to 28 in copper, TiN and AuAl₂, and in an earlier test by 38 in VN."}, "notes": ["The spectrum is that of independent particles, without local fields or spin–orbit coupling. The free electrons' damping isn't calculated, but taken as 0.1 eV. The transitions between bands are smeared by 0.1 eV, and their lifetimes, which would smooth peaks and dips, are left out.", "A reflectance is a flat surface's at normal incidence, and the colour is that of its mirror reflection in daylight. They and ε are means over polarisations. The film is free-standing and has that mean ε, and the sunlight is AM1.5G. The sphere is far smaller than the wavelength, and a value for a range is a mean over photon energy. The dip is the lowest clear local minimum from 390 to 750 nm, and its place is only rough.", "The lowest plasmon is taken as the first energy at which ε₁ rises through zero with an ε₂ under 2, or under 5 if that zero is sharp. The strongest peak of energy loss can lie far higher. Over 8 eV ε₁ often grazes zero, so the plasmon can be many eV wide, and another zero could have counted. Its energy hasn't been tested against measurement."], "structure": {"cell": {"a": 3.162, "b": 12.727, "c": 7.336}, "sites": [["Zr", "2a", 0, 0, 0], ["Ti", "4d", 0, 0.2101, 0.3669], ["Rh", "4e", 0.5, 0.1709, 0.0815], ["In", "2b", 0.5, 0, 0.3501], ["In", "4e", 0.5, 0.12, 0.6947]], "relaxed_in": "r²SCAN", "starting_structure": "a calculated one from the Open Quantum Materials Database"}, "values": {"unscreened_plasma_energy_of_free_electrons_eV": 2.75, "least_unscreened_plasma_energy_over_polarisations_eV": 1.97, "polarisation_of_plasmon_and_onset": "along a", "lowest_plasmon_eV": 13.5, "interband_onset_eV": null, "reflectance_percent": {"450 nm": 53, "550 nm": 54, "633 nm": 56, "650 nm": 58}, "permittivity_at_633_nm": {"ε1": -1.3, "ε2": 22}, "dip_in_reflectance": {"wavelength_nm": 400, "reflectance_percent": 48}, "interband_ε2": {"0.5 eV": 74, "0.75 eV": 56, "1 eV": 46, "1.25 eV": 40, "1.5 eV": 35, "2 eV": 22, "3 eV": 16, "5 eV": 11}, "plasmonic_quality_−ε1/ε2_at_633_nm": 0.06, "colour_CIELAB": {"L*": 78, "a*": 1, "b*": 1, "C*": 2}, "sunlight_absorbed_by_an_opaque_piece_percent": 41, "daylight_through_a_10_nm_film_percent": 21, "width_of_hyperbolic_range_eV": 0.0, "absorption_of_a_small_sphere_in_water_um2_per_um3": {"400 to 700 nm": 13, "700 to 1350 nm": 4.0}, "mean_interband_ε2_from_800_to_2500_nm": 49}, "ground_state": {"method": "r²SCAN", "program": "dft", "energy_above_hull_meV_per_atom": 22, "magnetic_order": "none"}, "notes_on_the_results": {"notes": ["The free electrons' plasma energy is 2.75 eV (3.8 along a, 2.0 along b and 2.0 along c). The plasmon is given for light polarised along a, where the crystal conducts best. That polarisation's ε₁ first rises through zero at 1.20 eV, but with an ε₂ of 28 that is too damped to count as a plasmon. The lowest zero that is sharp, or has little loss, is the plasmon at 13.50 eV.", "Up to 8 eV, the mean ε₂ of the transitions between bands has a local peak of 75 at 0.5 eV. For light polarised along a, the ε₂ of the transitions between bands is already over 1 at 0.3 eV, the lowest energy that is looked at, so no onset is given. A clear window, in which it stays under 1 just above the plasmon, is looked for only where the plasmon lies under 5 eV.", "At 633 nm, depending on the polarisation, it reflects 55% along a, 59% along b and 55% along c, a contrast of 4 points.", "The absorption of a small sphere of it in water has no strong, clear peak between 0.5 and 5 eV, but rises to 47 μm² per μm³ by 5 eV. The sphere's plasmon needs ε₁ near −3.5 and a small ε₂.", "From 1.98 eV to 2.95 eV, ε₁ is negative for one polarisation and positive for another, and that is the widest of several such stretches. But to count as hyperbolic it has to be larger in size than ε₂ in both, and no such range is 0.05 eV wide. Within that stretch it comes nearest at 2.68 eV, where ε is 2.8 + 21i along a, −2.4 + 19i along b and −0.58 + 18i along c."]}, "run_times": {"this_property": ["r²SCAN single point with independent-particle optics (8 atoms, 420 k-points, 210-point k-mesh for the optics, 126 bands, k·p interpolation between the k-points): 1.9 min on 4 vCPUs (AMD EPYC)."]}}